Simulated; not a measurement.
{"material": "amorphous SiO₂/largely crystalline HfO₂ with an oxide layer of 75% Lu and 25% La", "family": "dipole layers between amorphous silica and largely crystalline hafnia", "design": {"dopant": "La", "codopant": "Lu", "share": 75}, "added_cations_1e14_per_cm2": {"La": 1.81, "Lu": 5.44}, "method": "Learned potentials made this structure. NEP89 quenched the two films, and PET-MAD relaxed them, and then, with every mass set to 25 u, melted the middle of the stack at 5000 K, held it at 3200 K for 4.5 ps, cooled it to 1400 K in 9 ps and then to 100 K, and relaxed it. r²SCAN at 500 eV (PAW, Γ point, dipole correction) then relaxed it for up to 12 steps, towards 0.12 eV/Å. Atoms tagged 0 stayed where the potentials put them, and those tagged 2 moved as one body. The undoped stacks' and crystalline oxides' values were calculated beforehand in the DFT code, with the same PAW files. A threshold shift is the vacuum step of a blank, which is the same stack with a layer of HfO₂, less this stack's.", "check_against_measurements": "This method missed its check: for six elements, differences between mean shifts were 0.32 V off, where 0.25 was allowed and predicting no change gives 0.44. That supports a large change's direction, and not its size. The other quantities are unchecked. No measured shift was compared for Lu.", "limits": "There is no silicon channel, gate metal or fixed charge, and the layer was put at the interface by hand. The potentials have no explicit long-range electrostatics. PET-MAD's energies favour large dipoles more than r²SCAN's do, so it probably exaggerates differences between layers. The slab's free faces can set its gap. The melt's height is fixed by an assumed volume for each oxide, which the added thickness mostly repeats.", "note": "This is one small glass. Its step scatters from glass to glass by 0.6 to 1.2 V, depending on the layer, so only the mean of many is a prediction. A state's shares are as the DFT code divides it among the atoms, and another division would give other shares.", "zero_of_the_shifts": "The blank only adds HfO₂ to HfO₂, which should shift nothing, yet its vacuum step lies 0.26 ± 0.05 V from that of the stack with no layer, for an unknown cause. So the zero of these shifts is unsure by about that much, and those from the blank were mostly more negative than the measured ones.", "threshold_shift_of_all_cells_V": {"mean": -0.294, "standard_error": 0.073, "cells": 128, "mean_from_the_stack_with_no_layer": -0.029}, "r2SCAN": {"vacuum_step_hafnia_less_silica_eV": -1.39, "slab_gap_eV": 3.524, "highest_filled_state_shares": {"Si": 0.04, "O": 0.93, "Hf": 0.0, "Lu": 0.03, "La": 0.0}, "lowest_empty_state_shares": {"Si": 0.0, "O": 0.39, "Hf": 0.61, "Lu": 0.0, "La": 0.0}, "threshold_shift_V": -0.136, "largest_force_left_eV_per_angstrom": 0.097, "dopants": {"La": {"effective_coordination_number": 4.96, "oxygen_bond_angstrom": 2.391, "share_of_its_oxygens_on_Si": 0.5, "share_of_its_oxygens_on_Hf": 0.5}, "Lu": {"effective_coordination_number": 5.24, "oxygen_bond_angstrom": 2.192, "share_of_its_oxygens_on_Si": 0.52, "share_of_its_oxygens_on_Hf": 0.55}}, "Si_O_Si_bridges": 40, "oxygens_on_one_Si": 16, "O_O_bonds": 0}, "structure_from_the_learned_potentials": {"cell_angstrom": [10.5, 10.5, 29.0], "elements": "Si Si O O Si O Si O Si Si O O O O O O Si O O Si O O Si O O O O O Si O O O O Si O O Si Si O O Si O Si Si O O Si Si O O O O O O Si O O O O O O O Si O O Si O Si Si O O Si O O O Hf Hf O Hf Hf O Hf Hf O O O O O O Hf O O O O O O O O O Hf Hf O O O Hf Hf O O O Hf O O O O Hf O Hf O O Hf Hf O Hf Hf Hf Hf O O O O O Hf O Hf O O O O O Hf O O O Hf O O O Lu O O Lu O Lu La Lu O La Lu O O O Lu O O", "tags": "10101111000111100010000110110000000110011110001110101001110001100001000111221222111212212211122122212112111212222121112212112121112222112121112211111111111111111111", "positions_angstrom": [[9.795, 4.311, 13.564], [3.743, 7.962, 6.214], [0.209, 3.864, 10.036], [6.683, 7.696, 8.109], [3.734, 9.091, 12.311], [1.314, 7.966, 9.483], [6.964, 7.483, 14.721], [2.738, 5.628, 9.313], [7.82, 4.75, 7.267], [2.595, 2.684, 7.543], [5.491, 1.182, 6.38], [1.388, 0.658, 12.98], [9.35, 4.927, 12.113], [9.856, 8.938, 10.73], [4.555, 1.383, 10.621], [7.615, 5.301, 8.785], [2.109, 6.927, 8.523], [10.08, 1.79, 8.38], [6.21, 6.585, 10.595], [6.416, 6.373, 8.993], [4.412, 10.348, 8.342], [3.906, 3.559, 7.863], [4.159, 0.345, 6.806], [8.638, 1.947, 19.436], [6.73, 6.692, 13.284], [9.396, 4.462, 7.104], [3.211, 3.681, 14.01], [5.938, 9.756, 10.706], [6.806, 7.455, 6.497], [1.114, 6.364, 7.391], [6.284, 1.548, 8.877], [2.072, 2.208, 8.98], [2.573, 7.153, 5.362], [4.028, 4.717, 8.984], [5.128, 5.672, 8.331], [0.231, 3.014, 13.112], [10.117, 7.867, 9.59], [6.64, 1.864, 7.311], [7.368, 5.939, 6.242], [8.564, 3.809, 14.405], [0.047, 1.508, 12.63], [4.53, 7.696, 12.303], [5.74, 2.462, 10.164], [9.496, 8.738, 6.569], [3.752, 9.564, 5.914], [1.523, 3.654, 6.87], [5.661, 6.552, 12.114], [0.517, 2.36, 9.583], [4.894, 3.875, 10.104], [0.493, 5.216, 5.174], [2.232, 8.604, 12.707], [6.892, 3.44, 7.034], [9.226, 0.741, 13.171], [9.544, 8.254, 8.13], [1.056, 6.641, 5.799], [0.277, 5.3, 14.403], [9.84, 6.326, 9.937], [0.276, 1.384, 10.907], [3.296, 7.754, 7.778], [2.926, 1.389, 6.653], [8.011, 1.134, 6.914], [6.978, 2.351, 11.145], [4.721, 3.946, 13.465], [10.473, 7.84, 5.617], [5.292, 7.533, 5.881], [9.605, 1.288, 6.886], [10.063, 10.273, 6.504], [4.679, 10.374, 9.947], [0.107, 3.94, 6.166], [7.954, 8.522, 6.027], [10.096, 2.412, 5.777], [10.457, 5.215, 10.963], [5.764, 2.288, 20.143], [8.644, 9.573, 19.497], [1.873, 4.032, 22.009], [8.592, 0.531, 23.391], [7.011, 9.034, 18.496], [4.591, 7.536, 21.815], [3.346, 0.533, 23.4], [6.007, 2.282, 22.29], [7.249, 6.479, 15.94], [1.47, 9.252, 16.632], [5.473, 10.308, 15.909], [9.843, 4.035, 21.805], [0.559, 2.31, 20.176], [9.842, 0.534, 21.808], [4.642, 2.286, 23.767], [5.81, 9.305, 20.2], [4.592, 0.537, 21.813], [0.759, 5.783, 22.29], [3.34, 9.31, 19.356], [7.928, 4.3, 18.708], [5.631, 0.323, 18.055], [9.84, 7.534, 21.806], [1.872, 7.535, 22.01], [3.278, 10.095, 15.992], [9.89, 2.286, 23.765], [7.45, 9.284, 23.814], [7.449, 5.779, 23.82], [3.903, 3.684, 16.151], [6.006, 9.283, 22.292], [0.225, 3.855, 17.99], [5.271, 3.962, 17.867], [2.199, 2.283, 23.826], [9.885, 7.71, 19.6], [10.068, 0.461, 19.705], [5.462, 7.661, 18.133], [2.2, 9.284, 23.825], [0.562, 9.255, 20.282], [3.344, 7.533, 23.402], [7.121, 0.533, 21.999], [4.592, 4.04, 21.815], [1.872, 0.533, 22.012], [1.64, 7.62, 15.539], [0.759, 2.283, 22.294], [4.324, 10.328, 13.165], [8.709, 10.137, 14.964], [5.705, 5.723, 20.121], [9.891, 9.279, 23.765], [8.595, 7.529, 23.392], [9.695, 3.898, 19.647], [7.448, 2.28, 23.814], [4.408, 0.468, 19.671], [4.25, 7.529, 19.714], [0.758, 9.282, 22.294], [4.337, 4.192, 19.728], [7.122, 4.033, 22.0], [0.087, 10.124, 15.579], [6.866, 0.502, 14.41], [2.357, 2.382, 16.169], [7.118, 7.531, 22.007], [3.344, 4.033, 23.401], [9.89, 5.78, 23.762], [8.595, 4.03, 23.39], [2.774, 5.18, 16.542], [3.371, 2.273, 19.243], [4.641, 5.784, 23.777], [7.479, 9.719, 16.656], [2.198, 5.784, 23.821], [7.004, 2.508, 18.454], [10.487, 5.792, 20.023], [8.108, 7.269, 18.688], [4.643, 9.286, 23.771], [6.004, 5.781, 22.298], [0.461, 7.916, 17.932], [5.438, 4.374, 14.904], [7.526, 2.035, 16.686], [6.311, 0.692, 12.283], [4.847, 1.744, 15.598], [3.199, 5.802, 19.504], [2.953, 1.2, 14.455], [3.385, 9.616, 10.724], [1.585, 2.254, 18.087], [0.613, 5.841, 16.704], [6.907, 2.709, 14.842], [5.401, 2.56, 13.091], [2.263, 6.303, 13.593], [6.706, 5.877, 17.838], [5.7, 8.482, 15.032], [0.768, 0.354, 18.105], [4.742, 5.214, 12.447], [1.191, 9.734, 11.236], [1.282, 5.75, 11.686], [8.318, 8.366, 14.368]]}, "structure_after_r2SCAN": {"cell_angstrom": [10.5, 10.5, 29.0], "elements": "Si Si O O Si O Si O Si Si O O O O O O Si O O Si O O Si O O O O O Si O O O O Si O O Si Si O O Si O Si Si O O Si Si O O O O O O Si O O O O O O O Si O O Si O Si Si O O Si O O O Hf Hf O Hf Hf O Hf Hf O O O O O O Hf O O O O O O O O O Hf Hf O O O Hf Hf O O O Hf O O O O Hf O Hf O O Hf Hf O Hf Hf Hf Hf O O O O O Hf O Hf O O O O O Hf O O O Hf O O O Lu O O Lu O Lu La Lu O La Lu O O O Lu O O", "tags": "10101111000111100010000110110000000110011110001110101001110001100001000111221222111212212211122122212112111212222121112212112121112222112121112211111111111111111111", "positions_angstrom": [[9.761, 4.276, 13.515], [3.743, 7.962, 6.214], [0.216, 3.857, 10.016], [6.683, 7.696, 8.109], [3.769, 9.117, 12.312], [1.311, 7.969, 9.476], [6.931, 7.447, 14.664], [2.74, 5.629, 9.309], [7.82, 4.75, 7.267], [2.595, 2.684, 7.543], [5.491, 1.182, 6.38], [1.241, 0.586, 12.962], [9.326, 4.896, 12.068], [9.855, 8.899, 10.742], [4.605, 1.411, 10.629], [7.615, 5.301, 8.785], [2.109, 6.927, 8.523], [10.08, 1.79, 8.38], [6.206, 6.586, 10.584], [6.416, 6.373, 8.993], [4.412, 10.348, 8.342], [3.906, 3.559, 7.863], [4.159, 0.345, 6.806], [8.45, 1.882, 19.376], [6.736, 6.632, 13.243], [9.396, 4.462, 7.104], [3.234, 3.497, 13.845], [5.983, 9.779, 10.676], [6.806, 7.455, 6.497], [1.114, 6.364, 7.391], [6.284, 1.548, 8.877], [2.072, 2.208, 8.98], [2.573, 7.153, 5.362], [4.028, 4.717, 8.984], [5.128, 5.672, 8.331], [0.154, 2.945, 13.089], [10.112, 7.848, 9.584], [6.64, 1.864, 7.311], [7.368, 5.939, 6.242], [8.536, 3.807, 14.391], [-0.074, 1.459, 12.565], [4.571, 7.73, 12.276], [5.782, 2.49, 10.154], [9.496, 8.738, 6.569], [3.752, 9.564, 5.914], [1.523, 3.654, 6.87], [5.646, 6.542, 12.091], [0.518, 2.357, 9.573], [4.91, 3.884, 10.1], [0.493, 5.216, 5.174], [2.272, 8.616, 12.701], [6.892, 3.44, 7.034], [9.054, 0.736, 13.058], [9.544, 8.254, 8.13], [1.056, 6.641, 5.799], [0.257, 5.26, 14.336], [9.845, 6.305, 9.903], [0.239, 1.36, 10.869], [3.296, 7.754, 7.778], [2.926, 1.389, 6.653], [8.011, 1.134, 6.914], [7.086, 2.384, 11.046], [4.734, 3.902, 13.366], [10.473, 7.84, 5.617], [5.292, 7.533, 5.881], [9.605, 1.288, 6.886], [10.063, 10.273, 6.504], [4.712, 10.405, 9.944], [0.107, 3.94, 6.166], [7.954, 8.522, 6.027], [10.096, 2.412, 5.777], [10.454, 5.201, 10.941], [5.572, 2.2, 20.028], [8.459, 9.494, 19.382], [1.649, 3.946, 21.885], [8.368, 0.444, 23.267], [6.84, 8.95, 18.385], [4.367, 7.45, 21.692], [3.122, 0.447, 23.277], [5.782, 2.196, 22.166], [7.208, 6.445, 15.885], [1.352, 9.221, 16.555], [5.353, 10.278, 15.774], [9.619, 3.949, 21.681], [0.378, 2.23, 20.049], [9.618, 0.448, 21.685], [4.418, 2.2, 23.643], [5.604, 9.218, 20.075], [4.367, 0.45, 21.689], [0.535, 5.697, 22.167], [3.163, 9.219, 19.178], [7.762, 4.219, 18.606], [5.486, 0.257, 17.941], [9.616, 7.448, 21.682], [1.648, 7.449, 21.887], [3.162, 10.068, 15.918], [9.666, 2.199, 23.641], [7.226, 9.198, 23.691], [7.225, 5.692, 23.696], [3.814, 3.649, 16.013], [5.782, 9.197, 22.169], [0.087, 3.806, 17.881], [5.116, 3.889, 17.753], [1.975, 2.197, 23.702], [9.707, 7.63, 19.476], [9.875, 0.383, 19.592], [5.294, 7.564, 18.014], [1.976, 9.197, 23.701], [0.368, 9.18, 20.163], [3.12, 7.447, 23.279], [6.897, 0.446, 21.875], [4.368, 3.954, 21.691], [1.647, 0.447, 21.889], [1.506, 7.628, 15.446], [0.535, 2.196, 22.17], [4.343, 10.35, 13.187], [8.607, 10.117, 14.955], [5.504, 5.642, 20.009], [9.667, 9.193, 23.641], [8.371, 7.443, 23.268], [9.527, 3.826, 19.525], [7.224, 2.194, 23.69], [4.229, 0.378, 19.535], [4.07, 7.436, 19.57], [0.534, 9.196, 22.17], [4.161, 4.095, 19.607], [6.898, 3.947, 21.876], [0.008, 10.133, 15.482], [6.81, 0.497, 14.378], [2.243, 2.397, 16.078], [6.894, 7.445, 21.883], [3.12, 3.946, 23.278], [9.666, 5.694, 23.638], [8.37, 3.944, 23.266], [2.743, 5.244, 16.134], [3.191, 2.186, 19.128], [4.417, 5.698, 23.653], [7.37, 9.659, 16.586], [1.974, 5.697, 23.698], [6.847, 2.414, 18.359], [10.322, 5.714, 19.917], [7.923, 7.181, 18.612], [4.419, 9.199, 23.647], [5.78, 5.694, 22.174], [0.293, 7.849, 17.816], [5.379, 4.358, 14.836], [7.505, 1.94, 16.638], [6.492, 0.714, 12.216], [4.759, 1.722, 15.503], [3.032, 5.698, 19.293], [2.828, 1.171, 14.376], [3.42, 9.654, 10.733], [1.407, 2.177, 17.959], [0.56, 5.785, 16.606], [6.876, 2.709, 14.824], [5.57, 2.611, 12.989], [2.271, 6.304, 13.592], [6.547, 5.796, 17.733], [5.649, 8.429, 14.946], [0.587, 0.286, 17.999], [4.686, 5.232, 12.42], [1.199, 9.703, 11.221], [1.276, 5.734, 11.661], [8.27, 8.355, 14.319]]}, "run_times": ["melt and quench of 2 cells with the learned potential PET-MAD, 64 runs (164 atoms): 2,063 to 4,478 s each on 4 vCPUs (AMD EPYC, Intel Xeon).", "r²SCAN relaxation, 128 runs (164 atoms): 134 to 1,118 s each on 16 vCPUs (AMD EPYC, Intel Xeon).", "HSE06 single point, 4 runs (164 atoms): 460 to 933 s each on 16 vCPUs (AMD EPYC, Intel Xeon)."]}